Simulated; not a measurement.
{"material": "amorphous SiO₂/largely crystalline HfO₂ with an oxide layer of 75% Ge and 25% Y", "family": "dipole layers between amorphous silica and largely crystalline hafnia", "design": {"dopant": "Ge", "codopant": "Y", "share": 25}, "added_cations_1e14_per_cm2": {"Ge": 5.44, "Y": 1.81}, "method": "Learned potentials made this structure. NEP89 quenched the two films, and PET-MAD relaxed them, and then, with every mass set to 25 u, melted the middle of the stack at 5000 K, held it at 3200 K for 4.5 ps, cooled it to 1400 K in 9 ps and then to 100 K, and relaxed it. r²SCAN at 500 eV (PAW, Γ point, dipole correction) then relaxed it for up to 12 steps, towards 0.12 eV/Å. Atoms tagged 0 stayed where the potentials put them, and those tagged 2 moved as one body. The undoped stacks' and crystalline oxides' values were calculated beforehand in the DFT code, with the same PAW files. A threshold shift is the vacuum step of a blank, which is the same stack with a layer of HfO₂, less this stack's.", "check_against_measurements": "This method missed its check: for six elements, differences between mean shifts were 0.32 V off, where 0.25 was allowed and predicting no change gives 0.44. That supports a large change's direction, and not its size. The other quantities are unchecked. No measured shift was compared for Ge. Measured with Y alone, in other stacks: −0.14 V for 0.1 nm of its oxide, and −0.22 V for 0.7 nm (Zheng et al., IEEE Transactions on Electron Devices, 2022).", "limits": "There is no silicon channel, gate metal or fixed charge, and the layer was put at the interface by hand. The potentials have no explicit long-range electrostatics. PET-MAD's energies favour large dipoles more than r²SCAN's do, so it probably exaggerates differences between layers. The slab's free faces can set its gap. The melt's height is fixed by an assumed volume for each oxide, which the added thickness mostly repeats.", "note": "This is one small glass. Its step scatters from glass to glass by 0.6 to 1.2 V, depending on the layer, so only the mean of many is a prediction. A state's shares are as the DFT code divides it among the atoms, and another division would give other shares.", "zero_of_the_shifts": "The blank only adds HfO₂ to HfO₂, which should shift nothing, yet its vacuum step lies 0.26 ± 0.05 V from that of the stack with no layer, for an unknown cause. So the zero of these shifts is unsure by about that much, and those from the blank were mostly more negative than the measured ones. This layer's mean shift is negative from the blank and positive from the stack with no layer, so the calculation doesn't show which way it moves a threshold.", "threshold_shift_of_all_cells_V": {"mean": -0.084, "standard_error": 0.071, "cells": 126, "mean_from_the_stack_with_no_layer": 0.177}, "r2SCAN": {"vacuum_step_hafnia_less_silica_eV": -1.798, "slab_gap_eV": 4.182, "highest_filled_state_shares": {"Si": 0.0, "O": 0.96, "Hf": 0.02, "Ge": 0.01, "Y": 0.01}, "lowest_empty_state_shares": {"Si": 0.0, "O": 0.42, "Hf": 0.55, "Ge": 0.03, "Y": 0.0}, "threshold_shift_V": 0.394, "largest_force_left_eV_per_angstrom": 0.091, "dopants": {"Ge": {"effective_coordination_number": 4.37, "oxygen_bond_angstrom": 1.801, "share_of_its_oxygens_on_Si": 0.09, "share_of_its_oxygens_on_Hf": 0.68}, "Y": {"effective_coordination_number": 5.37, "oxygen_bond_angstrom": 2.262, "share_of_its_oxygens_on_Si": 0.0, "share_of_its_oxygens_on_Hf": 0.7}}, "Si_O_Si_bridges": 46, "oxygens_on_one_Si": 4, "O_O_bonds": 0}, "structure_from_the_learned_potentials": {"cell_angstrom": [10.5, 10.5, 29.0], "elements": "Si O Si O O Si Si O Si O O O O Si O Si O O O O Si O Si O O Si Si Si O O O O Si O O Si O O O Si O O O Si O Si O O O O O O O Si Si O O O O O O O Si Si Si O Si O O Si O O O Hf O O O Hf Hf O Hf O O O O O O O O O O Hf O O O Hf O O O Hf O O O O O Hf O O O Hf O Hf O Hf Hf O Hf O O O O O Hf Hf O Hf Hf O O O Hf O Hf Hf O O Hf O O O Hf O Hf Hf Ge O O O O O Ge O O O O O O Ge O O Y Ge Ge Ge O O Y", "tags": "00001100011011111111101000011110101011010100110101001100111000000000110012211121221212212221111111212211222122122122121112221111221221122122211111111111111111111111111", "positions_angstrom": [[4.75, 7.036, 8.554], [2.42, 5.132, 5.808], [0.911, 1.338, 6.073], [9.968, 1.146, 5.304], [8.331, 0.319, 11.985], [7.334, 5.664, 9.22], [4.015, 5.354, 6.186], [6.361, 6.863, 8.764], [9.177, 10.267, 5.737], [10.302, 8.218, 9.804], [5.65, 0.408, 11.817], [8.077, 5.046, 7.907], [9.682, 4.924, 12.321], [4.312, 0.425, 10.917], [6.374, 4.454, 9.643], [0.282, 8.408, 11.37], [2.845, 4.147, 10.259], [0.048, 4.754, 16.668], [4.634, 0.521, 9.326], [2.236, 8.725, 9.167], [1.545, 4.581, 9.368], [4.184, 5.686, 7.795], [2.985, 8.284, 10.539], [8.884, 2.545, 8.019], [4.571, 6.675, 5.398], [6.017, 2.934, 6.161], [1.333, 4.062, 6.402], [6.915, 0.195, 12.772], [1.786, 7.772, 11.52], [1.518, 9.558, 18.123], [3.642, 9.522, 11.283], [9.097, 10.41, 7.377], [9.706, 3.613, 11.358], [2.568, 8.235, 5.417], [3.257, 1.612, 11.209], [8.727, 3.839, 7.046], [0.286, 9.983, 11.773], [6.835, 1.694, 9.734], [7.56, 3.459, 5.956], [8.788, 6.274, 12.052], [10.188, 4.301, 6.408], [6.951, 1.438, 13.826], [1.618, 2.688, 5.567], [0.97, 7.788, 8.77], [1.325, 6.19, 9.051], [9.778, 0.697, 11.391], [4.386, 8.223, 7.494], [10.26, 2.17, 11.915], [6.209, 0.022, 7.413], [9.704, 0.756, 9.788], [0.701, 8.116, 7.235], [10.209, 9.089, 5.217], [0.165, 4.008, 10.078], [3.601, 3.2, 11.368], [6.171, 10.5, 5.783], [0.667, 1.459, 7.673], [7.875, 3.359, 15.924], [5.252, 3.169, 11.374], [4.11, 7.226, 10.038], [5.818, 1.536, 5.322], [7.659, 10.104, 5.207], [1.819, 3.884, 7.923], [4.148, 8.184, 5.871], [5.887, 1.155, 8.523], [1.2, 8.951, 5.931], [4.926, 4.071, 5.768], [9.696, 1.158, 8.263], [5.078, 9.391, 5.282], [8.226, 6.154, 10.503], [6.639, 3.13, 10.504], [1.77, 10.483, 5.943], [5.759, 2.565, 7.732], [6.016, 6.94, 17.86], [4.323, 2.477, 23.369], [0.323, 9.48, 21.78], [2.775, 7.401, 16.78], [9.281, 9.305, 17.691], [7.76, 7.789, 18.264], [6.989, 7.726, 22.266], [9.651, 10.276, 15.016], [4.326, 5.975, 23.368], [3.18, 0.727, 23.79], [7.199, 2.401, 18.407], [5.622, 7.725, 23.738], [6.776, 0.678, 20.121], [0.325, 5.979, 21.78], [5.574, 9.479, 21.782], [6.692, 4.22, 20.193], [0.37, 4.226, 23.735], [8.099, 2.476, 21.977], [8.102, 5.977, 21.975], [5.517, 5.78, 19.522], [6.704, 9.555, 18.225], [8.633, 5.988, 18.24], [9.542, 0.704, 19.634], [8.183, 4.072, 17.753], [4.541, 1.727, 17.856], [4.172, 3.99, 19.701], [8.43, 4.227, 23.788], [10.248, 5.967, 19.665], [5.571, 2.478, 21.782], [3.182, 7.728, 23.79], [4.655, 4.046, 15.209], [3.641, 6.423, 19.146], [0.32, 2.476, 21.777], [9.575, 2.476, 23.365], [3.179, 4.227, 23.793], [3.011, 3.645, 12.78], [5.621, 4.226, 23.738], [9.578, 9.476, 23.368], [4.234, 0.76, 20.121], [9.574, 5.976, 23.365], [0.373, 0.728, 23.737], [5.542, 2.445, 19.644], [1.738, 4.227, 22.264], [2.852, 9.478, 21.978], [8.583, 1.515, 14.969], [5.574, 5.976, 21.781], [7.997, 7.966, 15.829], [9.337, 7.834, 19.812], [1.423, 4.462, 20.044], [8.432, 0.729, 23.792], [4.325, 9.477, 23.367], [6.988, 0.727, 22.267], [2.042, 5.664, 14.912], [8.004, 0.574, 18.281], [0.162, 9.432, 19.606], [7.649, 6.5, 13.182], [2.849, 2.478, 21.979], [2.852, 5.976, 21.978], [0.196, 2.414, 19.611], [5.622, 0.728, 23.739], [1.738, 0.726, 22.263], [5.449, 9.556, 19.774], [0.95, 6.606, 18.199], [8.1, 9.477, 21.984], [1.74, 7.727, 22.264], [3.829, 9.132, 18.716], [8.431, 7.724, 23.792], [0.372, 7.728, 23.736], [6.988, 4.227, 22.264], [9.474, 4.029, 19.527], [2.809, 3.894, 14.679], [2.921, 0.615, 18.631], [7.0, 7.709, 14.301], [2.769, 4.778, 17.182], [7.428, 0.801, 16.404], [1.584, 7.924, 20.141], [1.958, 2.501, 15.825], [9.858, 2.302, 17.536], [2.692, 4.216, 18.801], [5.494, 7.169, 14.823], [6.564, 7.689, 20.122], [6.911, 9.257, 13.497], [1.495, 0.656, 20.155], [6.044, 4.486, 17.666], [0.226, 7.558, 15.695], [9.596, 8.824, 15.931], [10.124, 2.7, 14.674], [8.107, 3.316, 11.166], [5.838, 2.6, 16.281], [2.548, 7.788, 18.531], [1.277, 6.262, 16.405], [0.346, 3.072, 16.201], [9.74, 7.573, 12.25], [1.958, 2.522, 18.557], [4.624, 6.064, 16.376]]}, "structure_after_r2SCAN": {"cell_angstrom": [10.5, 10.5, 29.0], "elements": "Si O Si O O Si Si O Si O O O O Si O Si O O O O Si O Si O O Si Si Si O O O O Si O O Si O O O Si O O O Si O Si O O O O O O O Si Si O O O O O O O Si Si Si O Si O O Si O O O Hf O O O Hf Hf O Hf O O O O O O O O O O Hf O O O Hf O O O Hf O O O O O Hf O O O Hf O Hf O Hf Hf O Hf O O O O O Hf Hf O Hf Hf O O O Hf O Hf Hf O O Hf O O O Hf O Hf Hf Ge O O O O O Ge O O O O O O Ge O O Y Ge Ge Ge O O Y", "tags": "00001100011011111111101000011110101011010100110101001100111000000000110012211121221212212221111111212211222122122122121112221111221221122122211111111111111111111111111", "positions_angstrom": [[4.75, 7.036, 8.554], [2.42, 5.132, 5.808], [0.911, 1.338, 6.073], [9.968, 1.146, 5.304], [8.317, 0.266, 11.953], [7.33, 5.66, 9.219], [4.015, 5.354, 6.186], [6.361, 6.863, 8.764], [9.177, 10.267, 5.737], [10.302, 8.216, 9.804], [5.641, 0.411, 11.851], [8.077, 5.046, 7.907], [9.674, 4.908, 12.327], [4.313, 0.427, 10.931], [6.367, 4.452, 9.635], [0.279, 8.4, 11.369], [2.824, 4.146, 10.281], [0.056, 4.778, 16.711], [4.64, 0.527, 9.341], [2.232, 8.726, 9.175], [1.536, 4.577, 9.369], [4.184, 5.686, 7.795], [2.984, 8.283, 10.544], [8.884, 2.545, 8.019], [4.571, 6.675, 5.398], [6.017, 2.934, 6.161], [1.333, 4.062, 6.402], [6.924, 0.181, 12.78], [1.783, 7.766, 11.521], [1.575, 9.564, 18.222], [3.642, 9.52, 11.285], [9.097, 10.41, 7.377], [9.693, 3.602, 11.354], [2.568, 8.235, 5.417], [3.254, 1.613, 11.22], [8.727, 3.839, 7.046], [0.283, 9.973, 11.775], [6.84, 1.691, 9.732], [7.56, 3.459, 5.956], [8.786, 6.262, 12.059], [10.188, 4.301, 6.408], [7.002, 1.426, 13.831], [1.618, 2.688, 5.567], [0.97, 7.788, 8.77], [1.318, 6.187, 9.054], [9.766, 0.678, 11.388], [4.386, 8.223, 7.494], [10.219, 2.155, 11.932], [6.209, 0.022, 7.413], [9.705, 0.758, 9.789], [0.701, 8.116, 7.235], [10.209, 9.089, 5.217], [0.156, 3.997, 10.079], [3.598, 3.201, 11.377], [6.171, 10.5, 5.783], [0.667, 1.459, 7.673], [7.924, 3.361, 15.991], [5.247, 3.167, 11.366], [4.106, 7.227, 10.035], [5.818, 1.536, 5.322], [7.659, 10.104, 5.207], [1.819, 3.884, 7.923], [4.148, 8.184, 5.871], [5.887, 1.155, 8.523], [1.2, 8.951, 5.931], [4.926, 4.071, 5.768], [9.696, 1.158, 8.263], [5.078, 9.391, 5.282], [8.213, 6.14, 10.516], [6.631, 3.127, 10.495], [1.77, 10.483, 5.943], [5.759, 2.565, 7.732], [6.055, 6.959, 17.937], [4.348, 2.502, 23.455], [0.348, 9.505, 21.866], [2.801, 7.424, 16.847], [9.327, 9.315, 17.738], [7.796, 7.806, 18.333], [7.014, 7.752, 22.352], [9.672, 10.296, 15.071], [4.35, 6.0, 23.454], [3.205, 0.752, 23.877], [7.293, 2.437, 18.506], [5.647, 7.75, 23.824], [6.825, 0.703, 20.204], [0.35, 6.004, 21.866], [5.598, 9.504, 21.868], [6.729, 4.25, 20.279], [0.395, 4.251, 23.821], [8.124, 2.502, 22.063], [8.126, 6.002, 22.061], [5.559, 5.799, 19.597], [6.758, 9.581, 18.308], [8.668, 6.014, 18.333], [9.598, 0.724, 19.686], [8.259, 4.102, 17.81], [4.624, 1.737, 17.958], [4.227, 4.01, 19.779], [8.454, 4.252, 23.874], [10.291, 6.006, 19.744], [5.595, 2.503, 21.868], [3.206, 7.753, 23.876], [4.664, 4.079, 15.301], [3.658, 6.405, 19.202], [0.345, 2.501, 21.864], [9.599, 2.501, 23.451], [3.203, 4.252, 23.879], [3.056, 3.648, 12.809], [5.645, 4.251, 23.824], [9.602, 9.501, 23.455], [4.283, 0.78, 20.216], [9.599, 6.001, 23.452], [0.398, 0.753, 23.823], [5.608, 2.471, 19.719], [1.763, 4.252, 22.35], [2.876, 9.503, 22.064], [8.602, 1.538, 15.0], [5.598, 6.001, 21.867], [8.033, 7.986, 15.852], [9.37, 7.873, 19.897], [1.467, 4.501, 20.127], [8.456, 0.754, 23.879], [4.35, 9.502, 23.453], [7.013, 0.752, 22.353], [2.068, 5.678, 14.968], [8.052, 0.6, 18.342], [0.203, 9.453, 19.689], [7.662, 6.495, 13.207], [2.873, 2.503, 22.066], [2.877, 6.001, 22.064], [0.253, 2.438, 19.672], [5.646, 0.754, 23.826], [1.762, 0.751, 22.349], [5.504, 9.576, 19.858], [0.964, 6.638, 18.257], [8.125, 9.502, 22.07], [1.764, 7.752, 22.35], [3.876, 9.127, 18.834], [8.456, 7.749, 23.878], [0.397, 7.753, 23.822], [7.012, 4.252, 22.35], [9.539, 4.051, 19.589], [2.84, 3.922, 14.707], [2.981, 0.634, 18.738], [7.029, 7.707, 14.329], [2.772, 4.802, 17.256], [7.479, 0.846, 16.47], [1.608, 7.909, 20.224], [2.004, 2.54, 15.876], [9.95, 2.324, 17.606], [2.743, 4.273, 18.887], [5.545, 7.15, 14.898], [6.592, 7.714, 20.202], [6.9, 9.253, 13.527], [1.539, 0.669, 20.239], [6.1, 4.499, 17.746], [0.263, 7.582, 15.737], [9.628, 8.842, 15.982], [10.164, 2.703, 14.72], [8.093, 3.32, 11.164], [5.872, 2.651, 16.369], [2.575, 7.806, 18.598], [1.301, 6.287, 16.462], [0.387, 3.102, 16.24], [9.74, 7.558, 12.246], [2.045, 2.551, 18.673], [4.646, 6.09, 16.457]]}, "run_times": ["melt and quench of 2 cells with the learned potential PET-MAD, 64 runs (167 atoms): 2,322 to 6,673 s each on 4 vCPUs (AMD EPYC, Intel Xeon).", "r²SCAN relaxation, 127 runs (167 atoms): 107 to 737 s each on 16 vCPUs (AMD EPYC, Intel Xeon).", "HSE06 single point, 4 runs (167 atoms): 471 to 529 s each on 16 vCPUs (AMD EPYC)."]}